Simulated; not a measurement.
{"formula": "K4Na2BiAs", "space_group": "P-6m2", "property": "refractive index and optical absorption", "method": {"name": "r²SCAN+rVV10 by independent particles, moved to HSE06's gap, without excitons, local fields, phonons or spin–orbit coupling", "program": "dft", "known_error": "In our test on PbTe, whose gap spin–orbit coupling nearly closes, this method falsely made it a solar cell of 28% efficiency."}, "notes": ["If p, d or f levels of Bi form a band edge, spin–orbit coupling mixes them, which can brighten a weak or forbidden transition, though not one that parity forbids, and can shrink the spread between polarisations.", "The remaining notes are on the crystal's structure and ground state.", "Without spin–orbit coupling, the gap in r²SCAN+rVV10 of a compound of Pb, Bi or Po can be far wider than the real one, as it is in PbTe and Bi₂Te₃.", "With spin–orbit coupling a gap in r²SCAN+rVV10 is usually too narrow, so it needn't be nearer the real one than the gap without."], "caution": "Some of these results are doubtful; see the notes after them.", "values": {"refractive_index_at_long_wavelengths": 2.72, "electronic_permittivity": 7.41, "refractive_index_at_589_nm": 3.45, "refractive_index_at_589_nm_by_polarisation": {"across c": 3.57, "along c": 3.21}, "birefringence_at_long_wavelengths": 0.128, "birefringence_at_589_nm": 0.368, "abbe_number": null, "onset_of_direct_absorption_at_1_per_μm_eV": 0.79, "onset_above_band_gap_eV": 0.33, "onset_of_direct_absorption_at_10_per_μm_eV": 1.93, "direct_absorption_at_589_nm_per_μm": 19, "efficiency_of_an_ideal_solar_cell_0.5_μm_thick_by_direct_absorption_percent": 10.9}, "structure": {"cell": {"a": 5.498, "c": 10.743}, "sites": [["K", "2g", 0, 0, 0.3433], ["K", "2h", "1/3", "2/3", 0.1743], ["Na", "1e", "2/3", "1/3", 0], ["Na", "1f", "2/3", "1/3", 0.5], ["Bi", "1a", 0, 0, 0], ["As", "1d", "1/3", "2/3", 0.5]], "relaxed_in": "r²SCAN+rVV10", "starting_structure": "a calculated one from the Open Quantum Materials Database"}, "ground_state": {"method": "r²SCAN+rVV10", "program": "dft", "energy_above_hull_meV_per_atom": 13, "magnetic_order": "none"}, "notes_on_the_results": {"notes": ["Spin–orbit coupling takes much of HSE06's gap, so this spectrum, which lacks it, may be far from the real one.", "Every transition is moved up by 0.08 eV, which makes the least direct gap 0.45 eV, as in HSE06. That is also its band gap.", "The transition across r²SCAN+rVV10's least direct gap, at Γ, is weak: its Kane energy 2|p|²/m is 0.88 eV, as a mean over polarisations (1.3 across c and 0.00 along c). That is summed over the 2 transitions within about 0.03 eV of the lowest. The first transition at that point whose mean Kane energy is 1 eV or more lies 0.32 eV higher.", "Direct absorption that is under 1 per μm, but can still matter in a thick piece, begins at the least direct gap of 0.45 eV.", "Some polarisation reaches 1 per μm at 0.73 eV, and at 0.97 eV all of them do, a spread of 0.24 eV. By axis, it is first reached at 0.73 eV across c and 0.97 eV along c.", "Up to 7 eV, the mean ε₂, smoothed by 0.1 eV, has peaks of 10 at 2.3 eV and 9.3 at 3.7 eV.", "Light of 589 nm lies above the direct gap, so the index there is the real part of a complex one, which we haven't tested and which can change fast with the wavelength. The mean index doesn't rise from 656 nm to 486, where it is 3.15 and 2.27, so it has no Abbe number.", "Sunlight (AM1.5G) offers 66.8 mA/cm² above the band gap of 0.45 eV, of which a film 500 nm thick on a mirror, with no reflection at its front, absorbs 59.1. With only the radiative loss of a perfect absorber with that gap, a film's efficiency would be 10.9%.", "Spin–orbit coupling, which is left out, leaves little or no band gap, and may move the onsets too. A solar cell's efficiency could be far from this one.", "The onsets share the error of HSE06's gap. In our tests on 27 semiconductors to which it gave under 1 eV, HSE06 missed the measured gap by 0.2 eV on average."]}, "run_times": {"this_property": ["HSE06 single point with band energies (8 atoms, 75 k-points, bands at 6 k-points): 80 s on 16 vCPUs (Intel Xeon).", "r²SCAN+rVV10 single point with independent-particle optics (8 atoms, 196 k-points, 91 bands, k·p interpolation between the k-points): 81 s on 4 vCPUs (Intel Xeon).", "r²SCAN+rVV10 single point with independent-particle optics (8 atoms, 196 k-points, 1 k-point for the optics, 12 empty bands): 46 s on 4 vCPUs (Intel Xeon).", "Together these used 30 vCPU-minutes."]}}